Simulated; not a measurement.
{"formula": "BiOBr", "space_group": "P4/nmm", "property": "the electronic and static permittivities, Born charges and optical vibrations at Γ", "method": {"name": "the dielectric response, starting from the crystal as relaxed in r²SCAN+rVV10", "program": "our DFT code", "run_in": "r²SCAN+rVV10", "as_run": ["Our DFT code calculated the response to a field by perturbation theory in r²SCAN, and the vibrations at Γ from displacements in r²SCAN+rVV10, for the relaxed crystal."], "by_quantity": ["birefringence: r²SCAN, of the electrons alone, at long wavelengths; in size", "electronic permittivity: r²SCAN", "refractive index: r²SCAN, of the electrons alone, at long wavelengths"], "in_general": "Perturbation theory gives the electronic permittivity and, except in most magnets, the Born charges. Where it can't take the ground state's functional, another stands in. Harmonic vibrations give the ions' part. Against measurements, r²SCAN's electronic permittivity was typically 5% off (HSE06's 2%), at worst 31% high or 66% low, and the top frequency 3%. Across 120 crystals, r²SCAN's static permittivity was typically 4% off below 20, and 21% above. Our DFT code gives the electrons' response and force constants. A repeat uses VASP. Our own scripts take slopes where runs give only forces or Berry phases, impose symmetry and sum rules, find the modes, and apply Gonze and Lee's formulas."}, "notes": ["Our DFT code calculated the response to a field by perturbation theory in r²SCAN, and the vibrations at Γ from displacements in r²SCAN+rVV10, for the relaxed crystal."], "structure": {"origin_choice": 2, "cell": {"a": 3.919, "c": 8.161}, "sites": [["Bi", "2c", 0.25, 0.25, 0.1525], ["O", "2a", 0.75, 0.25, 0], ["Br", "2c", 0.25, 0.25, 0.6576]], "relaxed_in": "r²SCAN+rVV10", "starting_structure": "a measured one from the Crystallography Open Database"}, "values": {"electronic_permittivity": "6.04 (in r²SCAN)", "static_permittivity": 44.2, "refractive_index": "2.457 (in r²SCAN)", "birefringence": "0.368 (in r²SCAN)", "lowest_optical_vibration_at_Γ_in_cm⁻¹": 62, "highest_vibration_at_Γ_without_the_longitudinal_shift_in_cm⁻¹": 472, "highest_vibration_at_Γ_with_the_longitudinal_shift_in_cm⁻¹": 526}, "notes_on_the_results": {"notes": ["Electronic permittivity ε∞, with the ions held: 6.63 in the plane of a and b and 4.87 along c, with a mean of 6.04. Well below the gap and above the vibrations, the mean gives a refractive index of 2.457, and the birefringence is 0.368, with the lower index for a field along c.", "Born charges in e, as means over directions: Bi +4.90 (principal values +3.34, +5.68 and +5.68), O −3.09 (principal values −3.55, −3.55 and −2.17), Br −1.81 (principal values −2.14, −2.14 and −1.16).", "Static permittivity, with the ions free and the cell held: 61.7 in the plane of a and b and 9.02 along c, with a mean of 44.2. Of the 38.1 that the ions add to the mean, 31.3 comes from the vibration at 62 cm⁻¹ (kinetic energy 70% Br and 29% Bi) and 5.47 from that at 271 cm⁻¹ (94% O). The polar vibrations' mean frequency, weighted by what each adds and taken over inverse squares, is 68 cm⁻¹.", "Optical vibrations at Γ, without the longitudinal shift, in cm⁻¹: 62* (×2), 67 (×2), 91 (×2), 105*, 115, 166, 271* (×2), 388, 434 (×2), 472*. Those marked * are infrared-active. The lowest one's kinetic energy is 70% Br and 29% Bi, and the highest one's 95% O. With the field that a long polar wave brings, the highest frequency in any direction is 526 cm⁻¹."]}, "run_times": {"this_calculation": ["Our DFT code, r²SCAN+rVV10 finite-difference Γ-point phonons with their ground state (6 atoms, 128 k-points): 12 s on 16 vCPUs (AMD EPYC).", "Our DFT code, r²SCAN DFPT permittivity and Born charges with their ground state (6 atoms, 128 k-points, 128-point k-mesh for the density and further k-points of its own for the field's response): 14 s on 4 vCPUs (AMD EPYC).", "Together these used 4.1 vCPU-minutes."]}}